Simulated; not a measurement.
{"formula": "Li3Ca3Bi2Sb", "space_group": "P-62m", "property": "orbital make-up of the electronic states", "method": {"name": "r²SCAN+rVV10, with Löwdin's projections of the states", "program": "our DFT code", "known_error": "In our tests on 61 crystals, our DFT code and VASP agreed within 0.05 eV on a centre and 1 point on a share nine times in ten, but another choice of orbitals often changes a share by 10 to 60% of itself, and typically moves a centre by 0.1 eV, or by 0.3 for an early metal's d and 0.7 for a metal's p."}, "notes": ["Our DFT code projects the states on free atoms' orbitals, made orthogonal by Löwdin's method, and our own script averages over energy, so counts and shares are approximate.", "A shell's centre is the mean energy of the middle 80% of its filled states, over all its element's atoms, and its marks are the means around their 10% and 90% points. Its count includes its share of the bonds, so a formally empty shell has one too.", "Energies are from the valence-band top, and states are counted down to −17 eV. A shell may have gaps between its marks, so its centre is a mean and needn't be a level. Weight in a distant band can pull a mark far out, and the centre too.", "The shares of the highest filled and the lowest empty state are means over any states that are degenerate with them. Those within 0.3 eV can differ, since a flatter band nearby can outweigh that state.", "The rest of the states lies in shells that aren't named, such as most elements' outer s, or in no orbital, as between the atoms. Most metals' empty p shells aren't projected on, so their neighbours' counts and shares take in part of that weight.", "The empty d shell of Ca is projected on for the shares, and not for the counts.", "The d shell of Ca is wide enough to take in part of the neighbours' states, so its weight in the filled states can be too high.", "These states are calculated without spin–orbit coupling, which would split Bi 6p and Sb 5p.", "The remaining notes are on the crystal's structure and ground state.", "Without spin–orbit coupling, the gap in r²SCAN+rVV10 of a compound of Pb, Bi or Po can be far wider than the real one, as it is in PbTe and Bi₂Te₃.", "With spin–orbit coupling a gap in r²SCAN+rVV10 is usually too narrow, so it needn't be nearer the real one than the gap without."], "structure": {"cell": {"a": 7.634, "c": 4.594}, "sites": [["Li", "3f", 0.233, 0, 0], ["Ca", "3g", 0.5795, 0, 0.5], ["Bi", "2c", "1/3", "2/3", 0], ["Sb", "1b", 0, 0, 0.5]], "relaxed_in": "r²SCAN+rVV10", "starting_structure": "a calculated one from the Alexandria database"}, "values": {"filled_shells": {"Bi 6s": {"electrons_per_atom": 1.8, "centre_eV": -10.19, "lower_mark_eV": -10.5, "upper_mark_eV": -9.2}, "Bi 6p": {"electrons_per_atom": 4.9, "centre_eV": -1.59, "lower_mark_eV": -3.0, "upper_mark_eV": -0.6}, "Sb 5s": {"electrons_per_atom": 1.7, "centre_eV": -8.68, "lower_mark_eV": -8.8, "upper_mark_eV": -7.6}, "Sb 5p": {"electrons_per_atom": 4.9, "centre_eV": -1.76, "lower_mark_eV": -3.0, "upper_mark_eV": -0.8}}, "shares_within_0.3_eV_of_the_valence_band_top_percent": {"Bi 6p": 54, "Sb 5p": 27, "Ca 3d": 16, "the rest": 3}, "shares_within_0.3_eV_of_the_conduction_band_bottom_percent": {"Ca 3d": 72, "Bi 6p": 2, "Bi 6s": 2, "the rest": 24}, "shares_of_the_highest_filled_state_percent": {"Bi 6p": 59, "Sb 5p": 30, "Ca 3d": 10, "the rest": 1}, "shares_of_the_lowest_empty_state_percent": {"Ca 3d": 65, "Bi 6s": 5, "Sb 5s": 1, "the rest": 29}}, "ground_state": {"method": "r²SCAN+rVV10", "program": "our DFT code", "energy_above_hull_meV_per_atom": 11, "magnetic_order": "none"}, "run_times": {"this_property": ["Our DFT code, r²SCAN+rVV10 single point with density of states, 2 runs (9 atoms, 96 k-points, 972-point k-mesh for the density of states): 26 to 29 s each on 16 vCPUs (Intel Xeon).", "Of these, the runs added for the analysis of the shells (methods run: r²SCAN+rVV10) used 6.9 vCPU-minutes.", "Of these, the runs added for the analysis of the band edges (methods run: r²SCAN+rVV10) used 7.7 vCPU-minutes.", "A calculation may also rest on runs that weren't added for it."]}}